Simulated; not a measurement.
{"material": "amorphous Ge₄₄Si₂₂Se₃₄", "family": "infrared chalcogenide glasses", "design": {"base": "Ge", "second": "Se", "second_percent": 34, "third": "Si", "third_percent": 22, "fourth": null, "fourth_percent": 0}, "nominal_atomic_percent": {"Ge": 44.0, "Se": 34.0, "Si": 22.0}, "method": "One cell of this glass, which learned potentials quenched from the melt and DFT then relaxed. One cell's values scatter about the glass's. The melts were cooled under a load, which was chosen to bring six trial glasses near their measured densities. So fast a quench leaves more disorder than a real glass has, and the composition may really crystallise or unmix. VASP then calculated the cells in r²SCAN+rVV10 at one k-point, without spin. A cell counts as relaxed if no force is over 0.15 eV/Å. A learned potential proposes how the ions follow a strain or a field, and directions in which it slides are pinned. That can leave one cell's modulus a fifth too high. The moduli are Voigt's averages, an upper bound. Neighbours are counted within 0.4 Å of the sum of their covalent radii but not across four-membered rings, and their means are over the atoms. The mean bond length averages each kind of bond's median. The formation energy is from the elements' crystals and molecules, whose runs had their own cutoff and k-meshes, with no correction. The electrons' responses are plain r²SCAN's. The spectrum is of independent electrons on a finer mesh, with the empty bands raised by HSE06's shift. Tauc's line is fitted where α is 100,000 to 400,000 per cm. The index is at 1550 nm, from that spectrum alone. The index leaves out the defects' absorption, below the Tauc gap or under 0.25 eV in r²SCAN. A nearly gapless cell's index can be a fifth from the others'.", "check_against_measurements": {"summary": "Against measurements on chalcogenide films and glasses, this method's mean error, and its root-mean-square error in a change, were: density 3% low and 4% (32 cases, and 1 with no value); Young's modulus 14% low and 20% (32 cases); index 7% high and 11% (18 cases); dielectric constant κ 4% high and 24% (8 cases, and 2 with no value); Tauc gap 22% low and 29% (27 cases). Over amorphous materials of all sorts, they were 1% high and 2% for 50 bond lengths, and 1% high and 13% for 53 coordination numbers. Between like materials the Tauc gap did no better than predicting no change. There were too few cases to judge dielectric constant κ. No formation energy or thermal conductivity was compared.", "properties": {"density": {"bar": "met", "least_change_taken_as_resolved": "10%"}, "Young's modulus": {"bar": "missed, with an error in a change of 20%, against a bar of 13% and 44% for predicting no change", "least_change_taken_as_resolved": "22%"}, "refractive index": {"bar": "missed, with an error in a change of 11%, against a bar of 3.5% and 22% for predicting no change", "least_change_taken_as_resolved": "13%"}, "mean bond length": {"bar": "missed, with an error in a change of 2.7% among films, against a bar of 2% and 22% for predicting no change", "least_change_taken_as_resolved": "4%"}, "mean coordination number": {"bar": "missed, with an error in a change of 13% (15% among films), against a bar of 10% and 69% for predicting no change", "least_change_taken_as_resolved": "17%"}}, "failed": {"Tauc gap, between like materials": "an error in a change of 29%, against a bar of 9% and 24% for predicting no change"}}, "doubts": ["Its gap in r²SCAN is under 0.25 eV on the spectrum's finer mesh, and defect levels often inflate such a cell's ε∞, which here is 12.9."], "atoms_in_the_cell": {"Ge": 44, "Se": 34, "Si": 22}, "density_g_per_cm3": 4.389, "youngs_modulus_gpa": 58.306, "mean_coordination": 3.34, "mean_bond_length_angstrom": 2.419, "formation_energy_ev_per_atom": -0.048, "static_dielectric_constant": 17.02, "refractive_index": 3.944, "tauc_gap_ev": 0.792, "bulk_modulus_gpa": 36.818, "shear_modulus_gpa": 23.585, "electronic_dielectric_constant": 12.939, "hse06_gap_between_levels_at_gamma_ev": 0.786, "failures": [], "structure_from_the_learned_potential": {"cubic_cell_side_angstrom": 13.562, "positions_angstrom": {"Ge": [[2.109, 1.348, 0.66], [0.048, 5.394, 2.533], [5.643, 13.263, 0.387], [0.099, 10.108, 5.659], [5.939, 5.459, 1.425], [5.513, 9.288, 8.25], [10.304, 7.343, 0.946], [0.212, 4.358, 11.853], [3.026, 6.24, 7.55], [12.823, 7.242, 1.179], [1.824, 0.049, 4.163], [12.102, 3.306, 7.393], [9.424, 3.757, 6.022], [2.411, 9.113, 5.913], [0.131, 7.97, 10.76], [3.521, 2.922, 12.931], [2.595, 3.876, 8.404], [9.263, 1.467, 13.069], [0.761, 1.425, 10.22], [9.996, 5.094, 1.981], [8.926, 1.599, 2.115], [10.127, 1.789, 4.406], [0.564, 6.606, 12.749], [0.759, 2.242, 7.834], [6.342, 11.362, 12.547], [12.43, 4.649, 9.604], [13.397, 2.412, 13.478], [12.111, 3.627, 1.7], [2.034, 9.412, 10.1], [11.056, 0.025, 6.035], [2.34, 4.72, 3.068], [7.047, 0.047, 2.363], [0.597, 9.188, 1.725], [3.757, 12.234, 3.48], [1.542, 0.272, 6.588], [7.828, 3.824, 1.648], [2.225, 3.352, 10.861], [6.668, 7.192, 9.082], [12.583, 4.84, 4.858], [3.591, 4.875, 0.862], [6.431, 7.427, 13.391], [2.275, 2.192, 2.979], [13.194, 12.325, 6.635], [8.423, 5.666, 7.843]], "Se": [[5.498, 1.17, 10.422], [7.957, 8.118, 11.44], [8.186, 8.464, 5.326], [7.831, 11.539, 3.234], [10.244, 5.507, 4.406], [6.373, 0.151, 6.113], [12.418, 2.451, 3.841], [11.514, 9.072, 11.082], [10.705, 1.307, 8.017], [11.666, 12.679, 12.231], [5.415, 6.14, 6.841], [4.231, 2.573, 7.217], [0.229, 6.52, 8.811], [7.144, 3.596, 5.118], [10.496, 5.667, 12.65], [10.851, 10.19, 3.173], [12.83, 11.884, 8.943], [3.126, 12.162, 7.919], [5.566, 6.508, 3.535], [6.541, 9.252, 1.388], [10.43, 6.202, 9.182], [10.533, 2.529, 11.28], [13.368, 12.82, 3.052], [2.044, 6.761, 5.355], [8.695, 11.18, 13.282], [4.88, 6.138, 10.368], [7.457, 3.167, 12.77], [7.372, 3.696, 8.888], [9.487, 11.616, 6.576], [11.854, 8.698, 6.472], [1.897, 13.078, 11.175], [4.65, 2.408, 3.45], [0.63, 10.521, 13.275], [8.679, 12.713, 9.801]], "Si": [[10.1, 7.29, 11.188], [6.038, 3.923, 7.087], [2.859, 6.926, 13.379], [9.391, 12.849, 11.977], [3.177, 8.579, 8.145], [7.411, 11.82, 5.455], [12.36, 1.245, 11.686], [2.92, 10.657, 13.528], [6.486, 12.653, 10.505], [2.931, 8.716, 1.347], [5.397, 0.354, 4.004], [3.999, 10.01, 11.47], [1.463, 11.624, 9.482], [4.811, 8.525, 2.741], [3.414, 12.715, 1.062], [5.555, 1.711, 12.634], [4.524, 7.736, 11.959], [4.346, 10.003, 4.535], [6.316, 9.856, 6.001], [4.903, 11.191, 9.559], [10.168, 9.699, 5.315], [13.134, 10.558, 3.395]]}}, "structure_relaxed_by_dft": {"cubic_cell_side_angstrom": 13.497, "positions_angstrom": {"Ge": [[2.114, 1.332, 0.692], [0.095, 5.415, 2.522], [5.631, 13.175, 0.364], [0.059, 10.138, 5.654], [5.881, 5.325, 1.399], [5.544, 9.2, 8.323], [10.15, 7.306, 0.966], [0.195, 4.367, 11.87], [2.96, 6.232, 7.51], [12.682, 7.23, 1.164], [1.82, 0.047, 4.124], [12.043, 3.305, 7.332], [9.347, 3.791, 5.964], [2.396, 9.167, 5.899], [0.111, 7.929, 10.653], [3.507, 2.892, 12.893], [2.602, 3.855, 8.377], [9.23, 1.442, 12.951], [0.816, 1.402, 10.19], [9.995, 5.05, 2.017], [9.006, 1.533, 2.077], [10.144, 1.843, 4.359], [0.511, 6.631, 12.697], [0.746, 2.244, 7.848], [6.572, 11.386, 12.453], [12.426, 4.572, 9.561], [13.345, 2.372, 13.456], [12.147, 3.635, 1.745], [1.938, 9.44, 9.947], [10.894, 0.055, 5.983], [2.384, 4.698, 3.249], [7.099, 0.01, 2.316], [0.533, 9.141, 1.754], [3.76, 12.193, 3.45], [1.371, 0.285, 6.497], [7.842, 3.767, 1.704], [2.204, 3.35, 10.842], [6.577, 7.021, 8.976], [12.642, 5.079, 4.921], [3.449, 4.81, 0.958], [6.438, 7.284, 13.256], [2.215, 2.189, 2.982], [12.958, 12.319, 6.595], [8.401, 5.555, 7.768]], "Se": [[5.459, 1.203, 10.316], [7.883, 8.081, 11.291], [8.105, 8.433, 5.362], [7.647, 11.374, 3.264], [10.204, 5.579, 4.401], [6.342, 0.226, 6.059], [12.459, 2.539, 3.965], [11.408, 9.006, 10.997], [10.57, 1.353, 7.971], [11.713, 12.604, 12.285], [5.322, 6.092, 6.747], [4.153, 2.578, 7.063], [0.205, 6.489, 8.699], [7.117, 3.634, 4.96], [10.339, 5.602, 12.604], [10.75, 10.213, 3.149], [12.671, 11.881, 8.929], [2.85, 12.203, 7.588], [5.64, 6.478, 3.487], [6.388, 9.219, 1.238], [10.4, 6.124, 9.097], [10.509, 2.426, 11.148], [13.289, 12.813, 2.978], [2.026, 6.85, 5.315], [8.824, 11.04, 13.218], [4.774, 5.999, 10.325], [7.453, 3.165, 12.688], [7.297, 3.607, 8.783], [9.406, 11.593, 6.593], [11.773, 8.653, 6.427], [2.018, 12.998, 11.058], [4.645, 2.415, 3.301], [0.622, 10.467, 13.223], [8.778, 12.601, 9.729]], "Si": [[10.014, 7.2, 11.107], [5.994, 3.886, 6.951], [2.79, 6.858, 13.379], [9.455, 12.749, 11.919], [3.192, 8.592, 8.103], [7.335, 11.79, 5.477], [12.368, 1.205, 11.644], [2.907, 10.532, 0.02], [6.63, 12.758, 10.489], [2.867, 8.626, 1.421], [5.412, 0.388, 3.907], [3.78, 9.82, 11.434], [1.407, 11.658, 9.322], [4.78, 8.463, 2.735], [3.383, 12.616, 1.027], [5.562, 1.718, 12.55], [4.456, 7.597, 11.923], [4.342, 9.969, 4.529], [6.277, 9.823, 6.069], [5.499, 10.767, 10.172], [10.091, 9.701, 5.296], [13.035, 10.559, 3.384]]}}, "run_times": ["melt and quench on a learned NEP in LAMMPS, and an anneal on PET-MAD-S 1.6, 6 runs (100 atoms): 784 to 1,243 s each on 4 vCPUs (AMD EPYC, Intel Xeon).", "r²SCAN+rVV10 relaxation in VASP, 6 runs (100 atoms): 334 to 935 s each on 16 vCPUs (AMD EPYC, Intel Xeon).", "r²SCAN response to a field in VASP, 4 runs (100 atoms): 1,103 to 1,604 s each on 16 vCPUs (AMD EPYC, Intel Xeon).", "r²SCAN+rVV10 force constants in VASP, 4 runs (100 atoms): 393 to 729 s each on 16 vCPUs (AMD EPYC).", "r²SCAN+rVV10 elastic constants in VASP, 6 runs (100 atoms): 607 to 895 s each on 16 vCPUs (AMD EPYC).", "HSE06 levels in VASP, 4 runs (100 atoms): 109 to 191 s each on 16 vCPUs (AMD EPYC).", "r²SCAN optical spectrum in VASP, 4 runs (100 atoms): 311 to 682 s each on 16 vCPUs (AMD EPYC, Intel Xeon)."]}